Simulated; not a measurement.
{"property": "core-level binding energies and their shifts (XPS)", "surface": "bare NiAl(110)", "species": "SiMeCl3 (trichloro(methyl)silane), after a reaction on the surface. It is split into CH3Cl2Si (bonded to the surface's Ni) and Cl (bonded to the surface's Al and Ni). Within the adsorbate 1 Si–Cl bond opened.", "structure_from": "r²SCAN+rVV10 in our DFT code relaxed it, after a search with a learned potential. That search was for the whole adsorbate and met this product on the way, so other products may lie lower, and the barrier to it wasn't calculated. In that functional it lies at -1.41 eV from the clean slab and the free adsorbate.", "series": ["Core levels of the products of the adsorption of the methylchlorosilanes on bare NiAl(110), changing the number of Cl", "Core levels of the products of the adsorption of SiMeCl3 on bare silicides and aluminides, changing the compound"], "slab": "The slab was cut from the bulk crystal, with 4 atomic layers. The lowest 2 are held at the bulk's places. Here its cell has 32 Ni, 32 Al, Si, C, 3 H and 3 Cl in all, on 0.92 nm², which makes 1.08 of the added species per nm².", "definition": "A binding energy is the energy that takes one electron out of that atom's core shell, with the other electrons relaxed and the nuclei held, as in the main line of an X-ray photoelectron spectrum (XPS). It counts from the Fermi level. For a shift from a gas, the clean face's work function is added. A shift is this line less the other, so that a positive one is a higher binding energy. Its initial-state part is the change in the depth of the shell's Kohn–Sham level without a hole, and its final-state part is the rest, which is negative where the hole is better screened. Satellites, multiplets and vibrations are left out.", "method": "Plane-wave PAW DFT in VASP 6.6.1, in r²SCAN, RPBE and PBEsol, all on that one structure, with a cutoff of 450 eV, real-space projectors, Gaussian smearing of 0.15 eV, a Γ-centred 3×3 mesh, and the Coulomb kernel cut off across the vacuum. The PAW files are Ni, Al_GW, Si_GW, C, H and Cl_GW. Each energy is the difference of two self-consistent total energies, with and without the hole (ΔSCF). The hole is spherical and has no spin, and the rest of the core is frozen. The runs have no spin. The electron goes to the Fermi level. Our own classical correction, for a charge and its mirror image with the calculated dipole, takes out the repulsion of the hole's periodic images. Charges are Bader's, from critic2, and count the hole's own. They're only a rough guide to a shift, since a hole makes its atom's basin swell, and the border between two atoms of one element moves easily. So a species' gain of Bader electrons overstates what the hole draws from the slab, most of all where its atom is bonded to the surface. A bond here is a distance within about 0.4 Å of the sum of two covalent radii. For H that is 0.3 Å, so a line's fragment may be named without an H that bridges to the surface.", "scale": "The calculation gives only differences, so each functional is made to match one measured line of each element, which no shift depends on: Si 2p3/2 at 107.1 eV in SiH4 gas (our estimate from the 107.3 eV that Ozaki et al., 2016 give for Si 2p, which we take for the doublet's centre); Cl 2p3/2 at 207.39 eV in HCl gas (as given by Beach, 1985); C 1s at 290.84 eV in CH4 gas (as given by Wang and Chong, 2025); Ni 2p3/2 at 852.8 eV from the Fermi level in NiAl (as given by Hsu et al., 1988); Al 2p3/2 at 72.7 eV from the Fermi level in aluminium (as given by Preobrajenski et al., 2021).", "known_errors": "Our lab check was on faces of metals, clean and with atoms or small molecules. r²SCAN missed 19 measured shifts of the substrate's own top atoms by 0.07 eV on average, or 20% of their mean size (RPBE by 0.06 eV and PBEsol by 0.06 eV), and by 0.1 at most, and had the right sign in 15 of the 15 of 0.2 eV or more. It missed 34 binding energies by 0.20 eV on average, or 0.05% (RPBE by 0.26 eV and PBEsol by 0.27 eV), and by 0.7 at most. In a change of those from one species or surface to another it missed by 0.29 eV, or 23% of the changes' mean size. That met our own marks. It had no case like this one, with such a species on this sort of substrate, so these values' errors may be larger. The scale of Al is set in a metallic crystal, and carries over to other materials less well. On such scales r²SCAN's binding energies of gases were off from measurements by -0.1 to +0.1 eV for Sn, -1.2 to -0.3 eV for Ti, -1.1 to -0.3 eV for Cr, +0.3 to +0.4 eV for Fe and +0.2 to +0.9 eV for Co (at most 0.3%), and no other element was tested. A distance between such a line and another element's has that error too, and shifts between like compounds should be surer. On the molecules by which we chose the PAW files, r²SCAN's shifts differed on average from those of all-electron PySCF, whose whole core relaxes, by 0.18 eV for Si (7%; 6 molecules; 0.11 eV in the final-state part alone), 0.09 eV for Cl (3%; 7 molecules; 0.03 eV in the final-state part alone), 0.05 eV for C (1%; 10 molecules; 0.03 eV in the final-state part alone), 0.08 eV for Ni (8%; 3 molecules; 0.23 eV in the final-state part alone) and 0.15 eV for Al (6%; 6 molecules; 0.09 eV in the final-state part alone). In tests on Al, Cu or Ru, a line moved by 0.02 eV on average and 0.07 at most with the holes twice as far apart, at the same coverage (6 holes, in PBEsol); by 0.01 eV on average and 0.02 at most with a finer k-mesh (6 holes, in PBEsol); by 0.04 eV on average and 0.14 at most with a cutoff of 600 eV and exact projectors (6 holes, in r²SCAN). At the top of a tall species the holes' distance moved one by 0.11 eV. No thicker slab of a metal was tested. No shift of a surface species from a free molecule was checked against measurements, and such a one also has the error of the face's vacuum level. The lines are for this coverage, and include the field of the species in the other cells. In three PBEsol tests outside metals, a quarter of the coverage moved a line by 0.14 to 0.37 eV, or 14 to 27% of the species' change to the vacuum level. A line also depends on its structure: bonds 0.02 Å shorter moved one molecule's Hf 4f by 0.22 eV.", "substrate": {"about": "Its own lines are of a hole in a supercell of 128 atoms of the bulk crystal, at the slab's calculated lattice. The scales' crystals have lattices of their own, so even a pure metal's line can differ a little from the one that sets its scale.", "binding_energy_eV": {"Ni 2p3/2": {"r²SCAN": 852.87, "RPBE": 852.87, "PBEsol": 852.87}, "Al 2p3/2": {"r²SCAN": 72.42, "RPBE": 72.48, "PBEsol": 72.46}}, "clean_face's_work_function_eV": {"r²SCAN": 4.83, "RPBE": 4.62, "PBEsol": 4.81}, "work_function_with_the_species_in_r²SCAN_eV": 4.6}, "lines": [{"line": "Si 2p3/2", "atom": "Si1", "which_is": "Si in CH3Cl2Si, bonded to C and 2 Cl, and to Ni of the surface", "atoms_like_it_with_itself": 1, "bond_lengths_ang": {"C": [1.86], "Cl": [2.15, 2.18], "surface Ni": [2.18]}, "height_over_the_clean_face's_outermost_heavy_atom_ang": 2.1, "binding_energy_eV": {"r²SCAN": 101.07, "RPBE": 101.03, "PBEsol": 101.07}, "shifts": [{"from": "free SiMeCl3's Si bonded to C and 3 Cl", "eV": {"r²SCAN": -3.26, "RPBE": -3.28, "PBEsol": -3.13}, "initial-state_part_in_r²SCAN_eV": -0.49, "final-state_part_in_r²SCAN_eV": -2.77}], "in_r²SCAN": {"bader_charge_without_and_with_the_hole_e": [2.01, 1.12], "species'_gain_of_bader_electrons_with_the_hole": 1.06, "correction_for_the_hole's_images_already_included_eV": -0.02}}, {"line": "Cl 2p3/2", "atom": "Cl2", "which_is": "Cl, bonded to Al and 2 Ni of the surface", "atoms_like_it_with_itself": 1, "bond_lengths_ang": {"surface Al": [2.32], "surface Ni": [2.42, 2.53]}, "height_over_the_clean_face's_outermost_heavy_atom_ang": 1.7, "binding_energy_eV": {"r²SCAN": 198.9, "RPBE": 198.92, "PBEsol": 198.97}, "shifts": [{"from": "free SiMeCl3's Cl bonded to Si", "eV": {"r²SCAN": -2.55, "RPBE": -2.65, "PBEsol": -2.48}, "initial-state_part_in_r²SCAN_eV": 0.72, "final-state_part_in_r²SCAN_eV": -3.27}], "in_r²SCAN": {"bader_charge_without_and_with_the_hole_e": [-0.72, -0.13], "species'_gain_of_bader_electrons_with_the_hole": 0.48, "correction_for_the_hole's_images_already_included_eV": -0.01}}, {"line": "C 1s", "atom": "C3", "which_is": "C in CH3Cl2Si, bonded to 3 H and Si", "atoms_like_it_with_itself": 1, "bond_lengths_ang": {"H": [1.09, 1.09, 1.09], "Si": [1.86]}, "height_over_the_clean_face's_outermost_heavy_atom_ang": 3.3, "binding_energy_eV": {"r²SCAN": 283.99, "RPBE": 284.04, "PBEsol": 284.04}, "shifts": [{"from": "free SiMeCl3's C bonded to 3 H and Si", "eV": {"r²SCAN": -2.07, "RPBE": -2.18, "PBEsol": -2.08}, "initial-state_part_in_r²SCAN_eV": -0.04, "final-state_part_in_r²SCAN_eV": -2.03}], "in_r²SCAN": {"bader_charge_without_and_with_the_hole_e": [-0.77, -1.41], "species'_gain_of_bader_electrons_with_the_hole": 0.63, "correction_for_the_hole's_images_already_included_eV": -0.13}}, {"line": "Cl 2p3/2", "atom": "Cl4", "which_is": "Cl in CH3Cl2Si, bonded to Si", "atoms_like_it_with_itself": 2, "bond_lengths_ang": {"Si": [2.15]}, "height_over_the_clean_face's_outermost_heavy_atom_ang": 2.8, "binding_energy_eV": {"r²SCAN": 199.17, "RPBE": 199.17, "PBEsol": 199.19}, "shifts": [{"from": "free SiMeCl3's Cl bonded to Si", "eV": {"r²SCAN": -2.28, "RPBE": -2.39, "PBEsol": -2.26}, "initial-state_part_in_r²SCAN_eV": 0.28, "final-state_part_in_r²SCAN_eV": -2.56}], "in_r²SCAN": {"bader_charge_without_and_with_the_hole_e": [-0.79, -0.09], "species'_gain_of_bader_electrons_with_the_hole": 0.61, "range_of_the_like_atoms'_initial-state_shifts_from_this_one_eV": [0.0, 0.14], "correction_for_the_hole's_images_already_included_eV": -0.06}}, {"line": "Ni 2p3/2", "atom": "Ni5", "which_is": "surface Ni bonded to 6 Al and 4 Ni, and to Cl of the species", "atoms_like_it_with_itself": 2, "bond_lengths_ang": {"Al": [2.38, 2.42, 2.46, 2.51, 2.52, 2.6], "Ni": [2.76, 2.79, 2.86, 2.88], "species Cl": [2.53]}, "height_over_the_clean_face's_outermost_heavy_atom_ang": -0.2, "binding_energy_eV": {"r²SCAN": 852.45, "RPBE": 852.45, "PBEsol": 852.46}, "shifts": [{"from": "the substrate's own line", "eV": {"r²SCAN": -0.42, "RPBE": -0.42, "PBEsol": -0.42}, "initial-state_part_in_r²SCAN_eV": -0.38, "final-state_part_in_r²SCAN_eV": -0.04}], "in_r²SCAN": {"bader_charge_without_and_with_the_hole_e": [-1.42, -0.64], "correction_for_the_hole's_images_already_included_eV": 0.0}}, {"line": "Al 2p3/2", "atom": "Al6", "which_is": "surface Al bonded to 6 Ni and 4 Al, and to Cl of the species", "atoms_like_it_with_itself": 1, "bond_lengths_ang": {"Ni": [2.43, 2.43, 2.47, 2.49, 2.58, 2.6], "Al": [2.82, 2.89, 2.94, 2.96], "species Cl": [2.32]}, "height_over_the_clean_face's_outermost_heavy_atom_ang": 0.0, "binding_energy_eV": {"r²SCAN": 72.93, "RPBE": 72.96, "PBEsol": 72.94}, "shifts": [{"from": "the substrate's own line", "eV": {"r²SCAN": 0.51, "RPBE": 0.48, "PBEsol": 0.49}, "initial-state_part_in_r²SCAN_eV": 0.6, "final-state_part_in_r²SCAN_eV": -0.09}], "in_r²SCAN": {"bader_charge_without_and_with_the_hole_e": [1.78, 0.32], "correction_for_the_hole's_images_already_included_eV": 0.0}}, {"line": "Ni 2p3/2", "atom": "Ni7", "which_is": "surface Ni bonded to 6 Al and 4 Ni, and to Si of the species", "atoms_like_it_with_itself": 1, "bond_lengths_ang": {"Al": [2.43, 2.46, 2.47, 2.48, 2.5, 2.51], "Ni": [2.8, 2.8, 2.88, 2.95], "species Si": [2.18]}, "height_over_the_clean_face's_outermost_heavy_atom_ang": -0.1, "binding_energy_eV": {"r²SCAN": 853.55, "RPBE": 853.48, "PBEsol": 853.45}, "shifts": [{"from": "the substrate's own line", "eV": {"r²SCAN": 0.68, "RPBE": 0.61, "PBEsol": 0.58}, "initial-state_part_in_r²SCAN_eV": 0.64, "final-state_part_in_r²SCAN_eV": 0.04}], "in_r²SCAN": {"bader_charge_without_and_with_the_hole_e": [-1.95, -1.14], "correction_for_the_hole's_images_already_included_eV": 0.0}}], "agreement_of_the_functionals": {"shifts_whose_sign_they_agree_on": 7, "shifts_whose_sign_they_disagree_on": 0, "their_mean_span": "0.10 eV, or 6% of the shifts' mean size"}, "clean_face's_top_atoms'_binding_energies_in_r²SCAN_eV": ["Al bonded to 6 Ni and 4 Al, 0.0 Å deep: 72.25", "Ni bonded to 6 Al and 4 Ni, 0.2 Å deep: 852.50", "Al bonded to 8 Ni and 6 Al, 2.1 Å deep: 72.27", "Ni bonded to 8 Al and 6 Ni, 2.1 Å deep: 852.83"], "structure": {"about": "In Å, with z along the outward normal. The atoms with lines are numbered, and the rest of the species and the slab's nearest atoms follow.", "cell_ang": [[11.43, 0.0, 0.0], [-5.715, 8.082, 0.0], [0.0, 0.0, 21.0]], "atoms": ["Si1 0.00 0.00 0.00", "Cl2 1.80 -3.45 -0.34", "C3 1.37 0.11 1.26", "Cl4 -1.16 -1.65 0.73", "Ni5 0.27 -4.10 -2.24", "Al6 1.74 -1.96 -2.11", "Ni7 0.26 -0.03 -2.17", "H 1.93 1.03 1.11", "H 2.06 -0.73 1.13", "H 0.96 0.09 2.27", "Cl -1.24 1.68 0.62", "Al -1.14 -4.09 -4.16", "Al 1.71 -4.08 -4.18", "Ni 3.15 -4.12 -2.24", "Ni 3.21 -0.03 -2.29", "Al -1.14 -0.05 -4.18", "Al -1.14 -6.10 -2.06", "Ni 0.28 -2.05 -4.10", "Al -1.14 2.00 -2.00", "Al 1.72 -0.04 -4.17", "Ni 3.14 -2.07 -4.15", "Al 1.74 1.98 -2.11", "Al -1.19 -2.07 -2.04", "Al 1.69 -6.18 -2.15", "Ni 0.28 -6.09 -4.19", "Ni 0.27 1.94 -4.14", "Ni -2.59 -4.08 -2.27", "Ni -2.61 -0.06 -2.32", "Al 4.63 -2.07 -2.11"]}, "run_times": ["the ground state of a slab in VASP, in PBEsol and then RPBE and then r²SCAN (72 atoms): 972 s on 16 vCPUs (AMD EPYC).", "a core hole of a slab in VASP, in PBEsol and then RPBE and then r²SCAN, 7 runs (72 atoms): 989 to 1,381 s each on 16 vCPUs (AMD EPYC, Intel Xeon)."]}